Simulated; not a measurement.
{"film": "amorphous In–Zn oxide (In:Zn = 1:2)", "defect": "one added H", "series": "Added H atoms in amorphous In–Zn oxide (In:Zn = 1:2), from site to site", "method": "Plane-wave PAW DFT in our DFT code, at the one k-point (¼, ¼, ¼) and at the film's own fixed lattice. r²SCAN found the structures, with the middle of a smooth cutoff at 330 eV in the searches and then at 540 eV. HSE06, DD-PBE0 and HISS are single points at those structures, at 510 eV. DD-PBE0 has 1/ε∞ = 0.249 of exact exchange, by the film's calculated ε∞, and HISS is a double range-separated hybrid. An even number of electrons was relaxed without spin, and then tested for a lower magnetic state in r²SCAN, but in the hybrids only at saddles with a narrow gap. \"HSE06, relaxed\" is no single point, but has each structure converged again in HSE06. At each charge DFT relaxed starting structures about the site, and for a full shell that stayed there a learned potential proposed more. The lowest form at the site was taken, which needn't be the lowest in the cell. Where hops were searched, it then settled, step by step, into any lower minimum that it reaches with its electrons kept, either over less than 0.2 eV or, if that minimum is no hop away, by a way no higher than its lowest hop. Values are for the settled form unless they say otherwise. H was searched throughout one sphere, of radius 3.5 Å about an O, so its forms lie at different places. At +1 it's a hydroxyl. At −1 it was searched as H⁻ on metal, and separately as a hydroxyl beside two electrons that metals trap within 4.2 Å of the H, and a level takes the lower of those in each method unless it says otherwise. That second search mostly began by drawing two metals together as the O between them made way. It had no learned potential, hops or settling, so how fast its form arises is unknown, and charge 0 wasn't started from it. A formation energy has the Fermi level at the conduction edge, counts O from ½O₂ and H from ½H₂ at rest, and has Kumagai and Oba's correction for a charge's images. A level (q/q′) is the Fermi level at which those charges tie. Levels are counted from the same method's conduction edge in the perfect cell, with its atoms at rest, so a negative one is in the gap and a positive one in the band. That edge is at Γ, from a 2×2×2 mesh. Electrons that spread over more than a quarter of the atoms are the band's, and give no value. Atoms' shares and charges, lengths and harmonic wavenumbers are r²SCAN's. A free energy adds the ideal gas and three modes for each atom that comes or goes, and no other change in the film's vibrations or edges. To see whether the glass itself had relaxed, each full shell's form was undone, with any missing O put back in the best of up to 25 holes. A form one hop away wasn't, and may include such a gain. It's the end of one of the lowest few hops, and others may end lower. In, Ga and Zn count as bonded to O within 2.65, 2.35 and 2.5 Å, and to H within 2.45, 2.2 and 2.25. A bond to O is broken or made if it passes that by 0.15 Å on both sides. Coordinates are in Å from the O, the vacant site, the H or the middle of two H.", "film's_making": "The film is modelled by 7 cubic, periodic and stoichiometric cells of 156 atoms, with no surface and no hydrogen of their own. A learned potential cooled each from a melt, at 10 K/ps from 1,900 to 700 K, at no pressure. 1 more of this film's cells was dropped for beginning to crystallise. r²SCAN relaxed the cells to zero pressure, though a cube keeps a shear stress of about 1 GPa, and aged them: it put a vacancy (neutral, and +2) or a proton at each O, or a hydride beside each metal atom, relaxed, undid that and relaxed again, and kept any form that was over 0.04 eV lower with no O–O or metal–metal bond. A wider search can still find lower ones. A sputtered or ALD film isn't made so, and its structure may differ.", "known_errors": "At 34 sites r²SCAN's search was repeated with twice the effort and another seed. Of their 60 forms, 49 kept their energy within 0.05 eV. Seven came out lower, by up to 0.4 eV (about 30% of r²SCAN's gap), and four higher, by up to 0.75. Forms in five compositions were relaxed again in cells eight times as large, in r²SCAN at the lower cutoff and with no new search. Some bare vacancies then gave their electrons to the band, and fell by 0.4 to 1.5 eV (30% of r²SCAN's gap or more), so the small cell can hold forms that a film wouldn't. They were all three neutral ones whose filled level lay within 0.3 eV of the conduction edge, three of 13 from there to 0.7, and seven of nine at +1 within 0.6, but none of 13 deeper forms. With electrons kept at the defect, 39 levels moved by 0.05 eV (root mean square; 4% of that gap), and 81 formation energies by 0.06, but 20 others, in which more than five atoms move over 0.5 Å, by 0.18 (15%). At the same structures, 16 r²SCAN levels differed in VASP by 0.04 eV, and 40 formation energies by 0.07 (root mean squares; 3 and 5% of the gap). From each method's conduction edge, 29 levels lay on average 0.57 eV higher in r²SCAN than in the RPA with G₀W₀'s edge, and 0.40 higher in HSE06 (19 and 14% of G₀W₀'s gap). DD-PBE0's and HISS's differed from the RPA's by 2 and 5% of it (root mean squares), though their gaps are 17% wider. Those tests were made before the hydroxyl was searched at −1. With about twice the starts its energy stayed within 0.05 eV at 17 of 24 sites, fell at six, by up to 0.3 eV (about 25% of r²SCAN's gap), and rose at one, by 0.4. A site then also starts from the whole cell's other minima, which lowered about one in eight, by a median of 0.3 eV and up to 1.2. Others may be missed by as much. In cells eight times as large, 20 forms with two electrons trapped beside one H were relaxed again too. Five of the nine whose filled level lay over r²SCAN's conduction edge or within 0.3 eV of it gave them to the band, but none of 11 deeper ones. With their electrons kept, their levels moved by 0.05 eV (root mean square; 3% of r²SCAN's gap). With the hydroxyl, 13 r²SCAN levels differed in VASP by 0.02 eV (2% of the gap), and 11 lay on average 0.57 eV over the RPA's, HSE06's 0.36 over, DD-PBE0's 0.04 under and HISS's 0.06 over (19, 12, 1 and 2% of G₀W₀'s gap). The correction for images puts its whole charge at the H, which by a model of two point charges lowers its level by about 0.02 eV.", "lab_check": "We found no measured thermodynamic level or formation energy of this defect in an amorphous film, so those and their trends with composition are unchecked. r²SCAN and HSE06 make H a shallow donor in crystalline ZnO, In₂O₃ and β-Ga₂O₃, as H or muonium is observed to be, while DD-PBE0 and HISS put its (+1/−1) level 0.3 eV under β-Ga₂O₃'s conduction edge. In dense amorphous InGaZnO₄ each method makes the lowest H⁺ stabler than the lowest H⁻ up to the conduction edge, in all eight cells, and in HSE06 no neutral atom was stable at any of 58 sites, as measured carriers and muons imply. A hydroxyl beside two trapped electrons, which was searched after that check, is stabler than the cell's lowest H⁺ at the edge in one of them in DD-PBE0 and HISS, and in none in r²SCAN or HSE06. With no bar set, H⁻'s filled level there (at the 50 or so sites where it stood out from the valence band) was on average 27% shallower in HSE06 than a measured state that grows with H but may be OH's, and 3 to 6% deeper in HISS and DD-PBE0. Five of hydrogen's harmonic wavenumbers in crystalline ZnO and In₂O₃ were 5.3% from measured ones in r²SCAN (root mean square, with the stretches' anharmonicity taken out), which just misses our bar of 5%. HSE06's gap of amorphous InGaZnO₄ is 21% under measured ones, and DD-PBE0's and HISS's are 8 to 9% over.", "cell": {"atoms": "In24 Zn48 O84", "side_Å": 12.48, "film's_density_g/cm³": 6.17}, "site": "cell 5, site 74, an O that was chosen at random, apart from its cell's others", "cell's_gap_eV": {"r²SCAN": 0.97, "HSE06": 2.05, "DD-PBE0": 2.73, "HISS": 2.95, "HSE06, relaxed": 2.1}, "calculated_static_permittivity_in_the_correction": 14.1, "charges": [{"charge": "+1", "starting_structures": "54, of which 16 went to another place or bonding", "hydrogen_is": "a hydroxyl", "hydrogen": [{"nearest_O_Å": 1.003, "next_O_Å": 1.65, "between_those_O_Å": 2.63, "nearest_O's_metals": "Zn at 2.02 Å (4 O), In at 2.15 Å (6 O), In at 2.26 Å (6 O)", "Bader_charge_e": 0.61}], "from_the_chosen_site_Å": 6.13, "film's_change": {"furthest_move": "O by 0.41 Å"}, "atoms_within_3.5_Å_xyz": "H 0.00 0.00 0.00; O -0.78 -0.61 -0.19; O 0.99 1.22 0.50; Zn -1.86 0.39 1.19; Zn 1.52 1.44 -1.43; In 1.66 -0.10 1.96; In -0.71 -0.84 -2.33; O 1.70 -1.88 0.60; O -0.53 -0.33 2.61; O 1.39 -0.19 -2.38; In -0.31 -2.75 0.36; O -1.96 2.19 0.29; In -0.01 3.04 0.79; O 0.23 -2.71 -1.74; Zn -1.48 2.49 -1.63; O 0.39 3.01 -1.51; In 2.30 -2.01 -1.53; O -1.69 1.00 -2.84", "H's_wavenumbers_cm⁻¹": [2963, 1189, 1021], "formation_energy_eV": {"r²SCAN": -1.43, "HSE06": -1.27, "DD-PBE0": -0.97, "HISS": -0.93, "HSE06, relaxed": -1.23}, "of_which_the_images'_correction_in_r²SCAN_eV": 0.11, "to_add_for_a_free_energy_eV": {"for its H, against 0.05 bar of H₂": {"250 °C": 0.57}}}, {"charge": "0", "searched_without": "any start from the hydroxyl beside trapped electrons, which with one electron may be a form too, and the lowest", "starting_structures": "2, of which 2 gave electrons to the conduction band", "no_form": "r²SCAN found none here, and the hybrids weren't tried."}, {"charge": "−1", "searched_as": "H⁻ on metal", "starting_structures": "45, of which 5 went to another place or bonding and 8 gave electrons to the conduction band", "hydrogen_is": "H on metal", "hydrogen": [{"nearest_O_Å": 2.52, "its_metals": "Zn at 1.60 Å (3 O), In at 2.19 Å (6 O)", "Bader_charge_e": -0.44}], "from_the_chosen_site_Å": 2.76, "film's_change": {"furthest_move": "O by 1.10 Å", "move_over_0.5_Å": "3 O and 1 Zn", "bonds_broken": "2 Zn–O", "bonds_made": "1 In–O and 1 Zn–O"}, "atoms_within_3.5_Å_xyz": "H 0.00 0.00 0.00; Zn 1.58 -0.13 0.19; In -1.81 1.23 -0.11; Zn -0.36 -1.01 2.17; O -0.36 1.97 -1.53; O -1.53 0.45 2.07; O -1.13 -2.34 0.86; O 1.60 -0.56 2.16; O -2.28 -0.31 -1.54; O 2.04 -2.07 -0.27; In -0.59 0.43 -2.99; Zn 0.48 -3.07 0.14; O 1.42 -0.46 -2.86; O 3.08 0.93 -0.34; Zn -0.36 2.01 2.55; In -2.66 -2.09 -0.54", "H's_wavenumbers_cm⁻¹": [1627, 733, 545], "highest_filled_Kohn–Sham_level_with_over_8%_on_H,_where_near_or_over_the_valence_edge_eV": {"r²SCAN": -0.75, "HSE06": -1.73, "DD-PBE0": -2.41, "HISS": -2.56, "HSE06, relaxed": -1.76}, "formation_energy_eV": {"r²SCAN": 1.31, "HSE06": 1.21, "DD-PBE0": 0.9, "HISS": 0.75, "HSE06, relaxed": 1.18}, "of_which_the_images'_correction_in_r²SCAN_eV": 0.07, "to_add_for_a_free_energy_eV": {"for its H, against 0.05 bar of H₂": {"100 °C": 0.29}}}, {"charge": "−1", "searched_as": "a hydroxyl beside two trapped electrons", "starting_structures": "98, of which 47 gave electrons to the conduction band, 6 went to another place or bonding and 4 trapped their charge elsewhere in the film", "hydrogen_is": "a hydroxyl", "hydrogen": [{"nearest_O_Å": 0.984, "next_O_Å": 1.75, "between_those_O_Å": 2.73, "nearest_O's_metals": "Zn at 1.92 Å (4 O), In at 2.14 Å (4 O)", "Bader_charge_e": 0.6}], "trapped_electrons": {"of_the_highest_filled_level": "In with 4 O has 17% (and gains 0.59 e), Zn with 4 O has 7% (and gains 0.15 e)", "closest_of_those_metals": "In–Zn at 2.92 Å, against 3.19 in the perfect film"}, "from_the_chosen_site_Å": 1.31, "film's_change": {"furthest_move": "O by 1.77 Å", "move_over_0.5_Å": "6 O and 3 Zn", "bonds_broken": "1 In–O and 5 Zn–O", "bonds_made": "1 In–O and 5 Zn–O"}, "atoms_within_3.5_Å_xyz": "H 0.00 0.00 0.00; O -0.30 -0.93 -0.14; O 0.64 1.58 0.42; Zn 1.30 -1.92 -0.51; Zn 0.50 0.71 2.22; In -2.05 -0.93 -1.36; In -0.89 2.42 -0.80; O -1.40 0.85 -2.19; Zn 2.53 1.07 -0.06; O 2.86 -0.84 -0.71; In -2.39 0.40 1.96; O 2.59 0.57 1.87; O -2.52 2.12 0.54; O -3.36 -0.45 0.11; O 1.47 -2.81 1.31; Zn -0.54 -2.93 1.71; O -1.79 -1.67 2.47", "H's_wavenumbers_cm⁻¹": [3299, 1096, 806], "trapped_electrons'_Kohn–Sham_level_eV": {"r²SCAN": 0.54, "HSE06": 0.26, "DD-PBE0": -0.32, "HISS": 0.08, "HSE06, relaxed": -0.1}, "formation_energy_eV": {"r²SCAN": 0.47, "HSE06": 0.38, "DD-PBE0": 0.12, "HISS": 0.24, "HSE06, relaxed": 0.29}, "of_which_the_images'_correction_in_r²SCAN_eV": 0.08, "relaxed_at_+1,_in_r²SCAN_at_the_lower_cutoff": {"over_the_form_given_at_+1_eV": 0.84, "film's_furthest_atom_from_its_first_place_Å": 1.77}}], "level_(+1/−1)_from_the_conduction_edge_eV": {"r²SCAN": 0.95, "HSE06": 0.82, "DD-PBE0": 0.55, "HISS": 0.59, "HSE06, relaxed": 0.76}, "that_level_with_each_form_at_−1_eV": {"searched as H⁻ on metal": {"r²SCAN": 1.37, "HSE06": 1.24, "DD-PBE0": 0.93, "HISS": 0.84, "HSE06, relaxed": 1.21}, "searched as a hydroxyl beside two trapped electrons": {"r²SCAN": 0.95, "HSE06": 0.82, "DD-PBE0": 0.55, "HISS": 0.59, "HSE06, relaxed": 0.76}}, "stable_charge_at_the_conduction_edge,_before_any_hop": {"r²SCAN": "+1", "HSE06": "+1", "DD-PBE0": "+1", "HISS": "+1", "HSE06, relaxed": "+1"}, "those_methods_agree_on_it": true, "notes": ["At charge +1, it settled outside the places or the bonding that were searched, and the values are for where it went.", "In the second form at −1, in r²SCAN, HSE06, HISS and relaxed HSE06, the highest filled level lies over the conduction edge or within 0.3 eV of it, so in a larger cell the band may take its electrons.", "In the second form at −1, the film doesn't go back once the defect is undone, but in r²SCAN stays 0.19 eV over where it began."], "note_on_the_runs": "A run of rough relaxations has up to four, with the time of all and the steps of the longest.", "run_times": ["rough r²SCAN relaxations of a search, in our DFT code, 29 runs (156 to 157 atoms): 37 to 612 s each on 8 vCPUs (AMD EPYC, Intel Xeon).", "relaxations with a learned potential, and not DFT, 2 runs (157 atoms): 6 to 7 s each on one shared H100.", "rough r²SCAN relaxations of a search, in our DFT code, 30 runs (156 to 157 atoms): 75 to 1,422 s each on 4 vCPUs (AMD EPYC, Intel Xeon).", "r²SCAN relaxation and single point, in our DFT code, 4 runs (156 to 157 atoms): 171 to 1,063 s each on 8 vCPUs (AMD EPYC, Intel Xeon).", "single points in HSE06, DD-PBE0, HISS, with the search for lower states, in our DFT code, 3 runs (157 atoms): 39 to 43 s each on one H100.", "HSE06 relaxation and single point, in our DFT code, 3 runs (157 atoms): 25 to 37 s each on one H100.", "r²SCAN force constants by finite differences, in our DFT code, 3 runs (157 atoms): 243 to 351 s each on 8 vCPUs (AMD EPYC, Intel Xeon).", "the molecule H₂ in each method, in our DFT code (2 atoms): 80 s on one H200.", "r²SCAN relaxation and single point, in our DFT code (156 atoms): 11 s on one H200.", "single points in HSE06, DD-PBE0, HISS, with the search for lower states, in our DFT code (156 atoms): 35 s on one H200.", "HSE06 relaxation and single point, in our DFT code (156 atoms): 19 s on one H200.", "single points in r²SCAN, HSE06, DD-PBE0, HISS, with the search for lower states, in our DFT code (156 atoms): 94 s on one H200.", "single points in HSE06, with the search for lower states, in our DFT code (156 atoms): 32 s on one H200."]}